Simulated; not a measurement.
{"formula": "TiCoNiPt", "space_group": "Pmmm", "property": "relaxed structure and formation energy", "method": {"name": "r²SCAN", "program": "dft", "known_error": "On magnetic metals in our tests, it missed measured formation enthalpies by 0.08 eV per atom and volumes by 2% on average. Its competing phases and elements may have used any of our builds. Put on one zero, their energies agreed within 0.13 meV per atom in nine of ten, but about one magnetic run in fifty ended in another state."}, "notes": ["A learned potential took the relaxation's first steps, and DFT finished it. No distortion of lower symmetry was looked for, except any that an order of spins or orbitals brings, so the crystal may be unstable against one.", "The values with spin–orbit coupling rest on a further run, with no atom moved and the spins started along c. All the others leave it out.", "The hull is built from a list of measured and predicted phases of these elements, in the same method. Most of those were relaxed by a learned potential and then loosely by DFT, which in a few left the potential's cell as it was.", "In our tests the cohesive energies of 22 transition metals missed by 0.4 eV per atom on average, and a compound carries its elements' errors in proportion.", "The states at the Fermi level are averaged over about 0.1 eV.", "Our list of phases has no other structure of this formula, so none was compared.", "r²SCAN puts the magnetic metals Cr, Fe and Co too low in energy beside many of their compounds, so one that has been made can seem unstable, most of all where that element is among its competing phases. In our tests, the formation energies of CoSb, Co₂P, Zr₂Co, HfCo₂, FeGe, FeSi and Cr₃Si lay about 0.1 to 0.2 eV per atom above measured ones, but those of Pt's alloys with Cr or Fe (CrPt₃, FePt, FePt₃ and Fe₃Pt) lay about as far below.", "r²SCAN can give a metal moments that are too large, or that the real one lacks, and can choose the wrong order."], "values": {"formation_energy_eV_per_atom": -0.573, "energy_above_hull_meV_per_atom": 12, "cohesive_energy_eV_per_atom": 5.51, "band_gap_eV": 0.0, "states_at_fermi_level_per_eV_per_atom": 0.29, "unenhanced_sommerfeld_coefficient_mJ_per_K2_per_mol_of_atoms": 0.69, "density_g_per_cm3": 11.78, "volume_Å3_per_atom": 12.71, "magnetic_order": "ferromagnetic", "kind_of_order_is_decided_in_this_method": true, "net_moment_μB_per_formula_unit": 0.89, "formation_energy_with_spin_orbit_eV_per_atom": -0.571, "band_gap_with_spin_orbit_eV": 0.0, "states_at_fermi_level_with_spin_orbit_per_eV_per_atom": 0.3, "dimensions_of_bonding": 3, "is_polar": false, "nearest_neighbours_Å": {"Ni–Pt": 2.59, "Ti–Co": 2.59}, "neighbours": {"Ti": "4 Co at 2.59 Å, 4 Ni at 2.63 Å and 4 Pt at 2.63 Å [cuboctahedron]", "Co": "4 Ti at 2.59 Å, 4 Pt at 2.63 Å and 4 Ni at 2.63 Å [cuboctahedron]", "Ni": "4 Pt at 2.59 Å, 4 Ti at 2.63 Å and 4 Co at 2.63 Å [cuboctahedron]", "Pt": "4 Ni at 2.59 Å, 4 Co at 2.63 Å and 4 Ti at 2.63 Å [cuboctahedron]"}, "shortest_distances_of_other_pairs_Å": {"Ti–Ti": 3.66, "Co–Co": 3.66, "Ni–Ni": 3.66, "Pt–Pt": 3.66}, "lowest_mixture_of_other_formulas": [{"formula": "TiNi2Pt", "space_group": "Cmcm", "share_of_atoms": 0.5, "formation_energy_eV_per_atom": -0.666, "structure_is_by_analogy": true}, {"formula": "TiPt", "space_group": "P2_1/m", "share_of_atoms": 0.25, "formation_energy_eV_per_atom": -1.005, "structure_is_by_analogy": true}, {"formula": "Co", "share_of_atoms": 0.25}], "energy_above_that_mixture_meV_per_atom": 12}, "structure": {"cell": {"a": 3.664, "b": 3.669, "c": 3.782}, "sites": [["Ti", "1a", 0, 0, 0], ["Co", "1f", 0.5, 0.5, 0], ["Ni", "1d", 0.5, 0, 0.5], ["Pt", "1g", 0, 0.5, 0.5]], "relaxed_in": "r²SCAN", "before_relaxation": {"source": "a calculated one from the Alexandria database", "space_group": "Pmmm", "cell": {"a": 3.681, "b": 3.695, "c": 3.81}, "sites": [["Ti", "1a", 0, 0, 0], ["Co", "1f", 0.5, 0.5, 0], ["Ni", "1d", 0.5, 0, 0.5], ["Pt", "1g", 0, 0.5, 0.5]]}}, "notes_on_the_results": {"notes": ["The formation energy is relative to ω-Ti (lower in r²SCAN than its usual form), ferromagnetic fcc Co (lower in r²SCAN than its usual form), ferromagnetic fcc Ni and fcc Pt."]}, "run_times": {"relaxation_and_ground_state": ["The learned potential PET-OMat, first guess at the structure, which DFT may not use (4 atoms): 8 s on 4 vCPUs (Intel Xeon).", "r²SCAN single point, 2 runs (4 atoms, spin-polarised): 14 s (200 k-points) and 36 s (896 k-points, light settings) on 4 vCPUs (AMD EPYC).", "r²SCAN relaxation, 7 runs (spin-polarised): from 9 s (4 atoms, 686 k-points, 4 steps) to 81 s (16 atoms, 1,014 k-points, 4 steps) on 16 vCPUs (AMD EPYC), summing to 3.6 min.", "r²SCAN single point, 12 runs (light settings): from 7 s (4 atoms, 896 k-points) to 27 s (8 atoms, 448 k-points, spin-polarised) on 4 vCPUs (AMD EPYC), summing to 3.8 min.", "r²SCAN single point, 3 runs (spin-polarised): from 19 s (16 atoms, 224 k-points, light settings) to 52 s (16 atoms, 1,014 k-points) on 16 vCPUs (AMD EPYC), summing to 1.7 min.", "r²SCAN single point with band energies (4 atoms, 4,056 k-points, bands at 667 k-points, spin-polarised): 20 s on 16 vCPUs (AMD EPYC).", "r²SCAN single point with density of states (4 atoms, 2,662 k-points, spin-polarised): 20 s on 16 vCPUs (AMD EPYC).", "r²SCAN+SOC single point with density of states (4 atoms, 2,662 k-points): 36 s on 16 vCPUs (AMD EPYC).", "Together these used 2.1 vCPU-hours."]}}